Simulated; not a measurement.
{"formula": "MnSn2TaO8", "space_group": "Cmmm", "property": "lattice thermal conductivity", "of": {"temperature_K": 300}, "method": {"name": "harmonic phonons by finite displacements in r²SCAN+U", "program": "Our DFT code for the forces and phonopy 4.13 for the interpolation, with our own scripts for the force constants and sums", "known_error": "In our tests of r²SCAN, 11 of 136 crystals with a measured structure had an imaginary mode, and in 7 crystals whose lowest mode was at 20i to 73i cm⁻¹, VASP's lay within 9 cm⁻¹ of it."}, "notes": ["Its magnetic state has less symmetry than its space group, as has any distortion that comes with it, which can split modes, and where it makes two kinds of one named point, the softer is listed.", "Wavevectors q are in the reciprocal axes of the conventional cell.", "The values leave out spin–orbit coupling.", "The remaining notes are on the crystal's structure and ground state.", "In our tests on oxides, the gap in r²SCAN with a U missed measured ones by 0.5 eV on average, and was about as often too wide as too narrow.", "r²SCAN+U can choose the wrong magnetic order, or give one to a crystal that really has none."], "structure": {"cell": {"a": 6.568, "b": 6.686, "c": 6.328}, "sites": [["Mn", "2a", 0, 0, 0], ["Sn", "4l", 0, 0.5, 0.2468], ["Ta", "2d", 0, 0, 0.5], ["O", "4g", 0.2942, 0, 0], ["O", "4h", 0.3019, 0, 0.5], ["O", "8n", 0, 0.1937, 0.2633]], "relaxed_in": "r²SCAN+U (U = 1.7 eV on Mn)", "starting_structure": "a calculated one from the Alexandria database"}, "values": {"conductivity_W_per_m_K": null}, "ground_state": {"method": "r²SCAN+U", "program": "our DFT code", "energy_above_hull_meV_per_atom": 32, "magnetic_order": "antiferromagnetic"}, "notes_on_the_results": {"notes": ["No conductivity was calculated, since the Boltzmann equation needs every phonon to be real.", "There are imaginary modes at 8 of the 8 wavevectors that were calculated. The lowest calculated mode is 293i cm⁻¹ at q = (1, 0, 1/2). It has 94% of its kinetic energy on O. O moves furthest. So the crystal, as calculated, would distort at 0 K."]}, "run_times": {"this_property": ["Our DFT code, r²SCAN+U single point, 102 runs (spin-polarised): from 36 s (24 atoms, 240 k-points) to 4.6 min (48 atoms, 120 k-points) on 16 vCPUs (AMD EPYC), summing to 4.3 h.", "Our DFT code, PBEsol+U single point, 4 runs (24 atoms, spin-polarised): from 11 s (16 k-points, light settings) to 22 s (32 k-points) on 4 vCPUs (AMD EPYC), summing to 65 s.", "Our DFT code, PBEsol+U single point (24 atoms, 128 k-points, spin-polarised): 20 s on 16 vCPUs (AMD EPYC).", "Our DFT code, PBEsol+U search for the lowest filling of the orbitals, 2 runs (24 atoms, 12 k-points, spin-polarised, light settings): 12 to 21 s each on 4 vCPUs (AMD EPYC).", "Our DFT code, PBEsol+U relaxation (24 atoms, 72 k-points, spin-polarised, 5 steps): 22 s on 16 vCPUs (AMD EPYC).", "Our DFT code, PBEsol+U single point with band energies, 2 runs (24 atoms, 128 k-points, spin-polarised): 17 s (bands at 20 k-points) and 40 s (bands at 132 k-points) on 16 vCPUs (AMD EPYC).", "Our DFT code, PBEsol+U DFPT permittivity and Born charges with their ground state (24 atoms, 96 k-points, further k-points of its own for the field's response, spin-polarised): 83 s on 16 vCPUs (AMD EPYC).", "phonopy, phonon spectrum and thermal properties from given force constants (12 atoms): 4 s on 4 vCPUs (AMD EPYC).", "phonopy, phonon density of states from given force constants (12 atoms): 2 s on 4 vCPUs (AMD EPYC).", "Together these used 69 vCPU-hours."]}}